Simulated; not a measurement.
{"material": "amorphous Ge₄₃Te₅₇", "family": "infrared chalcogenide glasses", "design": {"base": "Te", "second": "Ge", "second_percent": 43, "third": null, "third_percent": 0, "fourth": null, "fourth_percent": 0}, "nominal_atomic_percent": {"Ge": 43.0, "Te": 57.0}, "method": "One cell of this glass, which learned potentials quenched from the melt and DFT then relaxed. One cell's values scatter about the glass's. The melts were cooled under a load, which was chosen to bring six trial glasses near their measured densities. So fast a quench leaves more disorder than a real glass has, and the composition may really crystallise or unmix. VASP then calculated the cells in r²SCAN+rVV10 at one k-point, without spin. A cell counts as relaxed if no force is over 0.15 eV/Å. A learned potential proposes how the ions follow a strain or a field, and directions in which it slides are pinned. That can leave one cell's modulus a fifth too high. The moduli are Voigt's averages, an upper bound. Neighbours are counted within 0.4 Å of the sum of their covalent radii but not across four-membered rings, and their means are over the atoms. The mean bond length averages each kind of bond's median. The formation energy is from the elements' crystals and molecules, whose runs had their own cutoff and k-meshes, with no correction. The electrons' responses are plain r²SCAN's. The spectrum is of independent electrons on a finer mesh, with the empty bands raised by HSE06's shift. Tauc's line is fitted where α is 100,000 to 400,000 per cm. The index is at 1550 nm, from that spectrum alone. The index leaves out the defects' absorption, below the Tauc gap or under 0.25 eV in r²SCAN. A nearly gapless cell's index can be a fifth from the others'.", "check_against_measurements": {"summary": "Against measurements on chalcogenide films and glasses, this method's mean error, and its root-mean-square error in a change, were: density 3% low and 4% (32 cases, and 1 with no value); Young's modulus 14% low and 20% (32 cases); index 7% high and 11% (18 cases); dielectric constant κ 4% high and 24% (8 cases, and 2 with no value); Tauc gap 22% low and 29% (27 cases). Over amorphous materials of all sorts, they were 1% high and 2% for 50 bond lengths, and 1% high and 13% for 53 coordination numbers. Between like materials the Tauc gap did no better than predicting no change. There were too few cases to judge dielectric constant κ. No formation energy or thermal conductivity was compared.", "properties": {"density": {"bar": "met", "least_change_taken_as_resolved": "10%"}, "Young's modulus": {"bar": "missed, with an error in a change of 20%, against a bar of 13% and 44% for predicting no change", "least_change_taken_as_resolved": "22%"}, "refractive index": {"bar": "missed, with an error in a change of 11%, against a bar of 3.5% and 22% for predicting no change", "least_change_taken_as_resolved": "13%"}, "mean bond length": {"bar": "missed, with an error in a change of 2.7% among films, against a bar of 2% and 22% for predicting no change", "least_change_taken_as_resolved": "4%"}, "mean coordination number": {"bar": "missed, with an error in a change of 13% (15% among films), against a bar of 10% and 69% for predicting no change", "least_change_taken_as_resolved": "17%"}}, "failed": {"Tauc gap, between like materials": "an error in a change of 29%, against a bar of 9% and 24% for predicting no change"}}, "atoms_in_the_cell": {"Ge": 43, "Te": 57}, "density_g_per_cm3": 5.483, "youngs_modulus_gpa": 29.23, "mean_coordination": 2.88, "mean_bond_length_angstrom": 2.722, "formation_energy_ev_per_atom": 0.052, "refractive_index": 4.725, "tauc_gap_ev": 0.492, "bulk_modulus_gpa": 21.092, "shear_modulus_gpa": 11.517, "electronic_dielectric_constant": 17.498, "hse06_gap_between_levels_at_gamma_ev": 0.721, "failures": [], "structure_from_the_learned_potential": {"cubic_cell_side_angstrom": 14.444, "positions_angstrom": {"Ge": [[1.612, 4.579, 9.428], [13.806, 12.565, 7.514], [2.987, 1.778, 7.165], [0.462, 12.913, 3.623], [10.611, 9.895, 3.6], [12.32, 9.0, 0.389], [13.362, 8.26, 10.649], [5.603, 13.34, 6.949], [13.463, 9.089, 5.259], [9.439, 7.123, 9.665], [3.65, 13.161, 2.902], [2.624, 9.317, 3.687], [6.935, 0.642, 2.645], [4.079, 10.42, 14.385], [5.745, 1.294, 9.696], [10.434, 13.162, 2.191], [12.305, 0.065, 13.913], [9.136, 5.406, 11.436], [5.59, 11.84, 10.233], [1.165, 7.228, 2.464], [12.525, 0.806, 5.592], [5.133, 9.179, 3.106], [8.5, 4.782, 6.757], [9.977, 9.209, 10.915], [2.662, 7.635, 11.53], [12.922, 11.885, 11.553], [1.641, 5.828, 6.829], [1.449, 1.252, 0.216], [5.722, 4.513, 13.098], [11.987, 5.894, 2.593], [8.737, 2.003, 12.5], [14.421, 1.394, 11.309], [11.784, 4.19, 9.376], [12.125, 2.394, 1.031], [9.063, 13.16, 13.147], [6.217, 10.85, 6.991], [2.143, 10.063, 10.538], [11.742, 3.254, 5.42], [8.846, 3.902, 2.911], [4.257, 4.932, 4.275], [4.441, 5.889, 0.545], [8.066, 12.62, 9.995], [0.43, 10.405, 6.782]], "Te": [[7.633, 0.179, 8.006], [6.501, 3.219, 1.95], [7.732, 6.465, 13.441], [8.914, 11.882, 3.796], [9.917, 8.363, 1.67], [2.484, 4.855, 2.036], [12.622, 14.373, 3.02], [10.259, 4.571, 0.801], [13.691, 6.613, 0.607], [6.902, 9.291, 5.024], [4.569, 0.535, 5.192], [10.964, 8.926, 5.984], [6.416, 8.126, 11.464], [3.914, 11.963, 12.291], [13.949, 3.01, 8.629], [0.196, 9.945, 12.531], [13.397, 3.545, 3.139], [11.763, 6.644, 8.522], [6.32, 10.538, 1.175], [0.598, 14.366, 6.051], [4.517, 5.837, 10.928], [9.992, 2.927, 7.967], [0.454, 13.69, 13.359], [6.016, 6.75, 2.504], [11.296, 7.739, 12.6], [5.154, 14.056, 0.866], [0.546, 6.022, 11.481], [14.199, 6.606, 4.818], [10.777, 0.174, 11.558], [6.809, 0.133, 12.205], [7.48, 3.546, 10.621], [7.489, 6.794, 8.024], [4.826, 9.66, 8.928], [11.369, 13.321, 6.967], [1.882, 0.802, 2.781], [2.121, 11.234, 1.528], [11.459, 11.958, 0.112], [4.876, 3.522, 8.049], [3.934, 13.59, 8.957], [3.749, 7.121, 5.835], [8.126, 10.414, 12.25], [6.592, 3.239, 5.9], [2.954, 7.982, 14.183], [13.176, 10.402, 3.018], [9.463, 5.868, 4.572], [3.849, 1.639, 13.693], [9.115, 0.535, 0.877], [9.656, 1.87, 4.3], [2.509, 2.368, 10.916], [11.36, 4.084, 11.943], [8.572, 10.844, 7.983], [0.903, 8.543, 8.504], [1.922, 3.508, 5.408], [0.294, 13.066, 9.891], [14.3, 3.16, 13.867], [2.631, 11.263, 5.654], [11.702, 10.556, 9.52]]}}, "structure_relaxed_by_dft": {"cubic_cell_side_angstrom": 14.657, "positions_angstrom": {"Ge": [[1.685, 4.638, 9.573], [13.951, 12.703, 7.571], [3.121, 1.792, 7.333], [0.518, 13.207, 3.758], [10.771, 10.056, 3.533], [12.276, 9.098, 0.313], [13.557, 8.346, 10.74], [5.603, 13.541, 7.224], [13.555, 9.214, 5.33], [9.492, 7.158, 9.785], [3.79, 13.217, 2.775], [2.817, 8.882, 4.289], [7.183, 0.681, 2.525], [4.014, 10.606, 14.624], [5.813, 1.327, 9.93], [10.836, 13.465, 2.152], [12.479, 0.26, 13.769], [9.303, 5.395, 11.587], [5.635, 11.964, 10.446], [1.043, 7.621, 2.491], [12.656, 0.848, 5.717], [5.199, 9.243, 3.309], [8.577, 4.811, 6.786], [10.085, 9.244, 11.05], [2.717, 7.759, 11.669], [13.013, 11.947, 11.648], [1.58, 5.858, 7.014], [1.622, 1.257, 0.256], [5.746, 4.573, 13.382], [12.165, 6.081, 2.639], [9.076, 1.766, 12.506], [14.588, 1.891, 11.827], [11.976, 4.268, 9.387], [12.461, 2.474, 1.153], [9.263, 13.177, 13.543], [6.347, 11.063, 7.159], [2.085, 10.255, 10.678], [11.81, 3.372, 5.552], [9.033, 3.967, 2.889], [4.299, 4.958, 4.35], [4.437, 6.112, 0.609], [8.112, 12.783, 10.209], [0.323, 10.519, 6.867]], "Te": [[7.676, 0.131, 8.291], [6.708, 3.247, 1.821], [7.893, 6.477, 13.653], [9.177, 12.141, 3.621], [9.939, 8.514, 1.641], [2.439, 5.238, 2.244], [12.918, 0.12, 3.118], [10.554, 4.64, 0.824], [13.77, 6.81, 0.549], [7.072, 9.577, 5.126], [4.567, 0.41, 5.399], [11.016, 9.091, 5.956], [6.53, 8.176, 11.761], [3.901, 12.089, 12.482], [14.176, 3.31, 8.453], [0.167, 10.013, 12.638], [13.542, 3.746, 3.313], [11.8, 6.733, 8.567], [6.2, 10.74, 1.352], [0.557, 14.58, 6.194], [4.581, 5.909, 11.178], [10.025, 3.031, 8.146], [0.478, 14.192, 13.246], [6.132, 6.89, 2.529], [11.45, 7.757, 12.729], [5.318, 14.306, 0.806], [0.588, 6.1, 11.611], [14.4, 6.77, 4.83], [10.867, 14.304, 11.592], [7.088, 14.644, 12.459], [7.524, 3.531, 11.074], [7.523, 6.767, 8.138], [4.887, 9.844, 9.006], [11.528, 13.424, 6.932], [2.099, 0.753, 2.835], [2.04, 11.704, 1.238], [12.104, 12.384, 0.126], [5.085, 3.483, 8.183], [3.961, 13.834, 9.288], [3.892, 7.084, 6.107], [8.259, 10.469, 12.421], [6.766, 3.098, 5.985], [2.898, 8.18, 14.365], [13.353, 10.516, 3.061], [9.488, 5.968, 4.589], [3.988, 1.623, 13.793], [9.433, 0.603, 0.835], [9.757, 1.946, 4.368], [2.484, 2.463, 11.064], [11.538, 4.003, 11.954], [8.724, 11.082, 8.116], [0.884, 8.695, 8.608], [2.044, 3.554, 5.542], [0.091, 13.195, 9.973], [0.13, 3.333, 14.29], [2.519, 11.269, 5.632], [11.829, 10.574, 9.608]]}}, "run_times": ["melt and quench on a learned NEP in LAMMPS, and an anneal on PET-MAD-S 1.6, 6 runs (100 atoms): 816 to 1,167 s each on 4 vCPUs (Intel Xeon).", "r²SCAN+rVV10 relaxation in VASP, 4 runs (100 atoms): 527 to 2,730 s each on 16 vCPUs (AMD EPYC, Intel Xeon).", "r²SCAN response to a field in VASP, with no result: 60 s on 16 vCPUs (Intel Xeon).", "r²SCAN+rVV10 elastic constants in VASP, 4 runs (100 atoms): 691 to 1,778 s each on 16 vCPUs (AMD EPYC, Intel Xeon).", "HSE06 levels in VASP, 3 runs (100 atoms): 201 to 229 s each on 16 vCPUs (AMD EPYC, Intel Xeon).", "r²SCAN optical spectrum in VASP, 3 runs (100 atoms): 415 to 904 s each on 16 vCPUs (AMD EPYC).", "r²SCAN response to a field in VASP, 2 runs (100 atoms): 3,128 to 3,292 s each on 16 vCPUs (AMD EPYC).", "r²SCAN+rVV10 force constants in VASP, 2 runs (100 atoms): 483 to 620 s each on 16 vCPUs (AMD EPYC)."]}